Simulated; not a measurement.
{"fragment": "SiCl2SiCl3", "formula": "Si2Cl5", "face": "Mo₅Si₃(110)", "about": "Part of a network of reactions for the thermal atomic layer deposition of Mo5Si3 on itself. The slab was cut from the crystal at rev-vdW-DF2's lattice (a = 9.661, c = 4.905 Å), and is 6.8 Å thick, with its lowest 39% of atoms held and Si outermost. In rev-vdW-DF2 it had the lowest surface energy of 18 endings of 3 low-index faces that aren't polar, each in its smallest cell, at chemical potentials midway between those of the film's equilibria with its two neighbouring solids. In rev-vdW-DF2's tests of this slab with Cl, CO and an adatom, a finer k-mesh than the energies' moved an energy of adsorption by up to 0.01 eV (0.7%), a wider cell (where the site was the same) by 0.010 eV (0.5%), and more held layers by 0.11 eV (5.8%), where the percentages are of those energies' mean size.", "method": "Plane-wave PAW DFT. rev-vdW-DF2 made the structures and vibrations, from starts that learned potentials proposed, and r²SCAN+rVV10, optB88-vdW and RPBE are single points on those structures. optB88-vdW is close kin to rev-vdW-DF2, so their agreement shows little, and RPBE has no dispersion, so it binds large fragments too weakly. A star marks what is adsorbed. Each fragment is alone in its cell on a clean face, where a film that grows is crowded and rough. Energies are electronic, with no zero-point energy unless they say so. The slab is Mo30Si24, with its lowest 21 atoms held, in a cell of 1.01 nm² by 25 Å, with a dipole correction. Its k-mesh is 2×2 shifted for structures and 3×3 for energies, which are extrapolated from a Gaussian smearing of 0.2 eV. Each energy had a search for lower electronic states. rev-vdW-DF2's also tested for a magnet, and the other methods have spin only where it found one. Free molecules and solids were relaxed in rev-vdW-DF2 too, in cells and meshes of their own, and each method has one cutoff for them and the slab. Atoms count as bonded within 1.22 times the sum of their covalent radii plus 0.1 Å, and hollows of different stacking aren't told apart. Wavenumbers are with the slab held still, so by the reduced mass the stretch of a bond to one of its atoms is too low, by up to about half where that atom is much the lighter.", "search": "The learned potential PET-MAD relaxed 112 starts, which were made by docking it at random sites. It then tried 96 changes to the lowest. Another learned potential relaxed 144 more starts. DFT relaxed 2 of the proposed structures.", "known_errors": ["Against 9 binding energies of H, O and small molecules on Ru, Rh and Ir, derived from measurements, the mean absolute error was 0.33 eV (29% of the mean size) in rev-vdW-DF2, 0.49 (43%) in r²SCAN+rVV10, 0.33 (29%) in optB88-vdW and 0.29 (25%) in RPBE. In rev-vdW-DF2, all of them were too strong. RPBE's error is mostly that of NH₃ and two alkanes, which it binds too weakly or not at all. In rev-vdW-DF2, 7 differences between them of over 0.2 eV (0.61 on average) were 25% off, and 100% had the right sign. So rev-vdW-DF2 missed our pass mark (0.2 eV and 25%, with differences under 50% off and 85% right in sign). Trends between faces are barely tested. No measured case had a halogen, a precursor or a large ligand, or was on Mo or a compound.", "A random 75 early fragments were searched again, about three times as hard and from another seed. In rev-vdW-DF2 that found a state over 0.1 eV lower (3% of a mean formation energy) in 6 of them, by at most 0.8 eV. The larger ones among them had had about 50 to 65 starts on PET-MAD, where later ones have 112."], "first_starts_that_became_something_else_on_PET-MAD": {"SiCl3SiCl* + Cl*": 15, "SiCl2SiCl2* + Cl*": 9, "SiCl3Si* + 2 Cl*": 7, "SiCl3* + 2 Cl* + Si*": 3, "others": 3}, "formation_energy_eV": {"reaction": "5 HCl(g) + 2 SiH4(g) → SiCl2SiCl3* + 6.5 H2(g)", "rev-vdW-DF2": -5.77, "r²SCAN+rVV10": -5.84, "optB88-vdW": -5.87, "RPBE": -3.31, "range": "2.56 eV, 49% of their mean size (0.10 eV without RPBE)", "signs": "agree"}, "in_rev-vdW-DF2": {"bonded": "Si to 1 Si (×2); Cl to 2 Mo (×2)", "bonds_to_the_slab_Å": {"Si2–Si(s)": [2.38], "Si4–Si(s)": [2.4], "Cl6–Mo(s)": [2.52, 2.59], "Cl7–Mo(s)": [2.5, 2.52]}, "own_bonds_Å": {"Cl1–Si2": 2.08, "Si2–Cl3": 2.08, "Si2–Si4": 2.42, "Si4–Cl5": 2.09, "Si4–Cl6": 2.46, "Si4–Cl7": 2.51}, "bader_charge_e": -0.94, "bader_charges_e": {"Cl1": -0.72, "Si2": 1.35, "Cl3": -0.72, "Si4": 1.03, "Cl5": -0.71, "Cl6": -0.59, "Cl7": -0.57}, "work_function_eV": {"clean": 4.92, "with_it": 5.14}, "d_band_centre_of_the_bonded_atoms_when_clean_eV": -0.32, "largest_move_of_a_slab_atom_Å": 0.13, "wavenumbers_cm-1": "46 55 64 76 88 106 113 135 152 156 178 191 196 207 244 261 280 401 483 508 523", "poses_and_their_eV_above_it_on_the_structures_mesh": [["Si to 1 Si (×2); Cl to 2 Mo (×2)", 0.0], ["Cl to 1 Mo; Si to 1 Mo", 0.54]], "structure_Å": "Cl1 0.00 0.00 3.54; Si2 -1.07 1.18 2.20; Cl3 -1.62 2.85 3.31; Si4 -2.98 -0.11 1.45; Cl5 -4.02 -1.21 2.90; Cl6 -4.86 1.47 1.23; Cl7 -1.33 -1.97 1.16; Si(s) 0.05 1.45 0.12; Si(s) -3.15 -0.25 -0.93; Mo(s) -4.09 2.47 -0.95; Mo(s) -5.88 0.48 -0.93; Mo(s) -0.39 -0.98 -0.96; Mo(s) -2.24 -2.93 -0.96"}, "run_times": ["a search for a fragment's poses with the learned potential PET-MAD (61 atoms): 652 s on 16 vCPUs (Intel Xeon).", "relaxations with a learned potential, and not DFT (61 atoms): 20 s on one shared H100.", "rev-vdW-DF2 relaxation of a slab, 3 runs (54 to 61 atoms): 20 to 102 s each on 16 vCPUs (AMD EPYC, Intel Xeon).", "rev-vdW-DF2 single point on a slab, with a search for lower electronic states, 3 runs (54 to 61 atoms): 17 to 120 s each on 16 vCPUs (AMD EPYC, Intel Xeon).", "r²SCAN+rVV10 single point on a slab, with a search for lower electronic states, 2 runs (54 to 61 atoms): 51 to 163 s each on 16 vCPUs (AMD EPYC, Intel Xeon).", "optB88-vdW single point on a slab, with a search for lower electronic states, 2 runs (54 to 61 atoms): 28 to 41 s each on 16 vCPUs (AMD EPYC, Intel Xeon).", "RPBE single point on a slab, with a search for lower electronic states, 2 runs (54 to 61 atoms): 41 to 46 s each on 16 vCPUs (Intel Xeon).", "rev-vdW-DF2 force constants of an adsorbate by finite differences in the DFT code, 2 runs (61 atoms): 157 to 325 s each on 16 vCPUs (AMD EPYC, Intel Xeon)."]}